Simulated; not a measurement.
{"formula": "Li7MoO6", "space_group": "P1", "property": "band gap", "method": {"name": "HSE06, without phonons or spin–orbit coupling", "program": "dft", "known_error": "In our one test on a magnet of a 4d or 5d metal HSE06's gap was about 2 eV wider than the measured one, and in 44 magnetic insulators of 3d metals it missed by 0.7 eV on average."}, "notes": ["The least direct gap is taken within one spin.", "HSE06's band edges were sought on its k-mesh, at points where the ground state's bands lie at or near their edges, and where its own levels pointed to a narrower gap. So a place that symmetry doesn't fix is usually taken from those bands, and is only rough.", "An atomic sphere holds only a third to three quarters of a 4d or 5d ion's spin.", "Coordinates of k are in the reciprocal axes of the conventional cell.", "The remaining notes are on the crystal's structure and ground state.", "The gap in r²SCAN+U may be too narrow, but a U on Mo or W can also open a gap in a crystal that is really a metal.", "r²SCAN+U can choose the wrong magnetic order, or give one to a crystal that really has none.", "A U can give moments to a compound with one d electron that really has none, as it does the metal SrVO₃, and VO₂, whose ions really pair.", "With a U, an order of the d orbitals can distort a crystal far more than it really does."], "caution": "Some of these results are doubtful; see the notes after them.", "values": {"band_gap_eV": 1.81, "gap_type": "indirect", "valence_top_at": "near k = (0, 0.12, −0.48)", "conduction_bottom_at": "zone-boundary point k = (0.5, 0, −0.5)", "least_direct_gap_eV": 1.87, "least_direct_gap_at": "near k = (−0.48, 0.14, 0.01)", "sizes_of_the_largest_moments_within_atomic_spheres_μB": {"Mo": 0.51}}, "structure": {"cell": {"a": 5.426, "b": 5.534, "c": 5.716, "alpha": 91.43, "beta": 117.28, "gamma": 119}, "sites": [["Li", "1a", 0, 0, 0], ["Li", "1a", 0.061, 0.143, 0.6123], ["Li", "1a", 0.1238, 0.4061, 0.3043], ["Li", "1a", 0.4508, 0.9329, 0.6353], ["Li", "1a", 0.572, 0.1555, 0.3019], ["Li", "1a", 0.6797, 0.5278, 0.616], ["Li", "1a", 0.8679, 0.7172, 0.3057], ["Mo", "1a", 0.287, 0.6381, 0.9591], ["O", "1a", 0.1146, 0.8514, 0.7192], ["O", "1a", 0.1865, 0.7603, 0.2076], ["O", "1a", 0.4137, 0.5701, 0.7156], ["O", "1a", 0.4219, 0.4116, 0.204], ["O", "1a", 0.7738, 0.0072, 0.2029], ["O", "1a", 0.8411, 0.2721, 0.7153]], "relaxed_in": "r²SCAN+U (U = 2.7 eV on Mo)", "starting_structure": "a calculated one from the Alexandria database"}, "ground_state": {"method": "r²SCAN+U", "program": "dft", "energy_above_hull_meV_per_atom": 43, "band_gap_eV": 1.36, "magnetic_order": "ferromagnetic", "kind_of_order_is_decided_in_this_method": false}, "notes_on_the_results": {"notes": ["Both edges belong to the majority spin.", "HSE06 can hold up moments and open a false gap in a compound of a 4d or 5d metal that is really a metal, as many ruthenates and molybdates are.", "The remaining notes are on the crystal's structure and ground state.", "The crystal's relaxation began in space group R3 with 14 atoms in the primitive cell, and didn't keep that symmetry.", "The magnetic order is undecided, since the lowest states are too close to rank with confidence.", "The gap depends on the order: in r²SCAN+U and on the same k-points, another state, with opposed spins and no net moment, has a gap that is 0.14 eV wider."]}, "run_times": {"this_property": ["HSE06 single point with band energies, 2 runs (14 atoms, 60 k-points, bands at 8 k-points, spin-polarised): 58 to 71 s each on 16 vCPUs (Intel Xeon).", "PBEsol+U single point, 2 runs (14 atoms, 3×3×3 k-mesh, spin-polarised): 4 s each on 4 vCPUs (AMD EPYC).", "PBEsol+U search for the lowest filling of the orbitals (14 atoms, 3×3×3 k-mesh, spin-polarised, light settings): 21 s on 4 vCPUs (AMD EPYC).", "Together these used 36 vCPU-minutes."]}}